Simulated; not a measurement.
{"formula": "YPd2B", "space_group": "P6_222", "property": "Bader charges", "method": {"name": "r²SCAN, with Bader's analysis of the density", "program": "our DFT code", "known_error": "In our tests on over 100 crystals, our DFT code's and VASP's mean charges of an element differed by 0.01 e in the median, and by about 0.3 e at most, in perchlorates, where our DFT code's match a calculation with all the electrons."}, "notes": ["A Bader charge is not an oxidation state: in a salt it's usually smaller, and in an alloy it also counts how the atoms share the space.", "Our own script averages the atoms' charges, and gives any maximum of the density on a bond between two like atoms of a non-metal or metalloid to those atoms.", "Electrons between the atoms, as in an electride, count as an atom's unless the density has a maximum there."], "structure": {"cell": {"a": 5.292, "c": 8.002}, "sites": [["Y", "3c", 0.5, 0, 0], ["Pd", "6i", 0.152, 0.304, 0], ["B", "3d", 0.5, 0, 0.5]], "relaxed_in": "r²SCAN", "starting_structure": "a calculated one from the Alexandria database"}, "values": {"mean_charges_e": {"Y": 1.8, "Pd": -0.85, "B": -0.1}, "mean_basin_volumes_Å3": {"Y": 14.7, "Pd": 20.5, "B": 8.9}}, "ground_state": {"method": "r²SCAN", "program": "our DFT code", "energy_above_hull_meV_per_atom": 66, "magnetic_order": "none"}, "run_times": {"this_property": ["Our DFT code, r²SCAN single point with Bader charges (12 atoms, 600 k-points): 58 s on 4 vCPUs (Intel Xeon)."]}}